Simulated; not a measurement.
{"formula": "Ni5RhGe2", "space_group": "Pbam", "property": "Bader charges", "method": {"name": "r²SCAN, with Bader's analysis of the density", "program": "our DFT code", "known_error": "In our tests on over 100 crystals, our DFT code's and VASP's mean charges of an element differed by 0.01 e in the median, and by about 0.3 e at most, in perchlorates, where our DFT code's match a calculation with all the electrons."}, "notes": ["A Bader charge is not an oxidation state: in a salt it's usually smaller, and in an alloy it also counts how the atoms share the space.", "Our own script averages the atoms' charges, and gives any maximum of the density on a bond between two like atoms of a non-metal or metalloid to those atoms.", "Electrons between the atoms, as in an electride, count as an atom's unless the density has a maximum there."], "caution": "The crystal's structure or ground state is in some doubt; see the notes after the results.", "values": {"mean_charges_e": {"Ni": -0.02, "Rh": -0.46, "Ge": 0.29}, "mean_basin_volumes_Å3": {"Ni": 10.7, "Rh": 14.7, "Ge": 12.3}}, "structure": {"cell": {"a": 5.115, "b": 10.182, "c": 3.559}, "sites": [["Ni", "2a", 0, 0, 0], ["Ni", "4g", 0.0143, 0.2461, 0], ["Ni", "4h", 0.2359, 0.869, 0.5], ["Rh", "2c", 0, 0.5, 0], ["Ge", "4h", 0.2511, 0.1259, 0.5]], "relaxed_in": "r²SCAN", "starting_structure": "a calculated one from the Alexandria database"}, "ground_state": {"method": "r²SCAN", "program": "our DFT code", "energy_above_hull_meV_per_atom": 37, "magnetic_order": "ferromagnetic"}, "notes_on_the_results": {"notes": ["The remaining notes are on the crystal's structure and ground state.", "DFT often gives a metal weak moments that the real one lacks, so this one's may not be real."]}, "run_times": {"this_property": ["Our DFT code, r²SCAN single point with Bader charges (16 atoms, 480 k-points, spin-polarised): 58 s on 16 vCPUs (AMD EPYC)."]}}